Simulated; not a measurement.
{"title": "Diffusion of Mo through NiSi, by Ni vacancies", "series": ["Guests in NiSi, on the Ni site", "Mo in silicides, on a metal's site"], "method": "Plane-wave PAW DFT in our DFT code, in a neutral periodic cell of the ideal crystal, of fixed size, at 0 K, with no zero-point energy or spin–orbit coupling. The learned potential PET-MAD-S 1.6 proposed starting structures, and gives none of the values. r²SCAN relaxed them with quicker settings: a 2×2×2 k-mesh, a smearing of 0.2 eV, coarser grids, larger cores for a host's late metals, and plane waves that fade out around 390 eV. r²SCAN's energies are single points at those structures, on a 6×6×6 mesh (interpolated from a coarser one) with that cutoff at 510 eV and a search for lower electronic and magnetic states, and are extrapolated from a smearing of 0.1 eV to none. PBEsol, RPBE and optB86b-vdW gave single points on the coarse mesh, with spin only where r²SCAN has moments and with those structures stretched to each one's own lattice, and take r²SCAN's correction for the mesh.", "search": "The potential found 21 forms and tried 77 paths between them. r²SCAN then made 25 relaxations, screened the saddles that could matter by single points, and made 18 climbing-image elastic bands, from bent starts. No saddle's vibrations were calculated. The search allows one vacancy, within 4.8 Å of the guest, and at most one host atom on a wrong site, so it leaves out clusters of vacancies. This is diffusion through the perfect lattice, while in a real film grain boundaries are often much faster.", "definitions": "The migration barrier is the highest saddle of the lowest path found on which the guest can travel without end, over the defect's lowest form. The pair has to travel as a whole, so the vacancy must also get round the guest, or leave it and come back. A binding energy is positive where the two attract. The activation energies are the highest saddle over the lone guest on its site, with and without the cost of making the vacancy, and hold at low temperature while few guests are paired. But where a vacancy costs less than the binding energy, most guests on these sites are paired in equilibrium, so the one with equilibrium vacancies counts from the pair, and equals the migration barrier. Clusters aren't allowed for. A guest that prefers another sort of site has to pay that difference too. A removed host atom goes to a reservoir at either of two limits. Each is where the host meets that pure element (face-centred cubic Ni; diamond-cubic Si) or, if that comes first, where the other element's vacancies cost nothing. Each method has its own limits, which are named as in r²SCAN. These are outer bounds, which ignore antisites, the host's other compounds and any that the guest would form. A relaxation volume is by how much the defect would swell the crystal at a fixed shape (which the bulk modulus also assumes), and directions are on the conventional cell's three axes.", "known_errors": "Against measurements, the main method's activation energies with equilibrium vacancies, taken at a pure element's chemical potential or midway between the two and not at these records' narrower limits, were 51% off on average (2.25 eV, and at worst 101% too high, for Mo in MoSi₂) for 10 cases in TiC, ZrC, NbC, NiAl, MoSi₂, TiSi₂, CoSi₂ and TiN, and 9 were too high. That misses our mark for the values. The other functionals erred alike. The cell's size and the search's limits explain a part. The rest, which wasn't tested, is probably that real samples are off stoichiometry, and diffuse by clusters of defects or along boundaries. So diffusion in a real film may be many decades faster. The barrier wasn't checked apart from the other terms. In tests, a final mesh 1.6 times as dense moved 9 barriers by 0.01 eV on average (0.4% of their size, and 0.03 eV at most), and 21 vacancies' formation energies by 0.03 eV on average (1.4% of their size, and 0.13 eV at most). Cells of twice the size moved 14 barriers by 0.09 eV on average (3.0% of their size, and 0.39 eV at most), and 12 vacancies' formation energies by 0.07 eV on average (2.3% of their size, and 0.29 eV at most). VASP in our DFT code's place moved 7 barriers by 0.01 eV on average (0.3% of their size, and 0.02 eV at most), and 4 vacancies' formation energies by 0.01 eV on average (0.3% of their size, and 0.02 eV at most). The search can miss a lower path or form. Of 53 routes that a test searched again, twice as hard and with other potentials, 4 ended with a saddle or a resting form over 0.1 eV lower, and 2 with one that much higher, by up to 23% of the barrier. Binding energies are less sure in proportion. The denser mesh moved 7 of them by 0.03 eV on average (9% of their size, and 0.06 eV at most), and the larger cells moved 10 by 0.04 eV (10%, and 0.14 eV at most).", "host": {"name": "NiSi", "structure": "MnP type", "space_group": "Pnma (62)", "r²SCAN lattice constants, Å": [5.113, 3.343, 5.57], "r²SCAN bulk modulus, GPa": 182, "supercell": "96 sites, at least 11.14 Å from their images", "formation energy, eV per atom": {"r²SCAN": -0.47, "PBEsol": -0.59, "RPBE": -0.46, "optB86b-vdW": -0.49}, "r²SCAN mean Bader charges, e": {"Ni": -0.53, "Si": 0.53}, "r²SCAN chemical potentials, in eV from the pure elements'": {"Ni-rich": {"Ni": 0.0, "Si": -0.95}, "Si-rich": {"Ni": -0.95, "Si": 0.0}}}, "values": {"migration barrier, eV": {"r²SCAN": 2.03, "PBEsol": 2.04, "RPBE": 1.95, "optB86b-vdW": 1.93}, "vacancy's formation energy, eV": {"against pure Ni": {"r²SCAN": 2.06, "PBEsol": 2.07, "RPBE": 1.89, "optB86b-vdW": 1.93}, "Ni-rich": {"r²SCAN": 2.06, "PBEsol": 2.07, "RPBE": 1.89, "optB86b-vdW": 1.93}, "Si-rich": {"r²SCAN": 1.11, "PBEsol": 0.89, "RPBE": 0.97, "optB86b-vdW": 0.95}}, "activation energy with equilibrium vacancies, eV": {"Ni-rich": {"r²SCAN": 3.97, "PBEsol": 3.95, "RPBE": 3.74, "optB86b-vdW": 3.75}, "Si-rich": {"r²SCAN": 3.02, "PBEsol": 2.77, "RPBE": 2.82, "optB86b-vdW": 2.77}}, "binding energy of the lowest pair, eV": {"r²SCAN": 0.13, "PBEsol": 0.16, "RPBE": 0.1, "optB86b-vdW": 0.11}, "activation energy at a fixed concentration of vacancies, eV": {"r²SCAN": 1.91, "PBEsol": 1.88, "RPBE": 1.85, "optB86b-vdW": 1.82}, "r²SCAN binding energy of a pair 4.18 Å apart, partly with the quicker settings, eV": 0.05, "the path's highest hop that moves the guest": {"in which": "the guest moves 2.28 Å", "its top over the lowest pair, eV": {"r²SCAN": 2.03, "PBEsol": 1.77, "RPBE": 1.95, "optB86b-vdW": 1.92}}, "directions": "That barrier is for travel along [0 1 0] or any equivalent. A vacancy that goes further than 4.8 Å from the guest wasn't tried, and might open more directions at that barrier.", "migration barrier in all three dimensions (an upper bound), eV": {"r²SCAN": 2.64, "PBEsol": 2.64, "RPBE": 2.33, "optB86b-vdW": 2.49}, "agreement": "r²SCAN, PBEsol, RPBE and optB86b-vdW put the migration barrier from 1.93 to 2.04 eV, a spread of 5% of r²SCAN's value."}, "rates": {"about": "Each is log₁₀ of a rate in s⁻¹, as ν exp(−E/kT) with that functional's energy. ν is 4.4 THz, the frequency in a sine-shaped well of the limiting hop's r²SCAN height, length and mass. That leaves out the entropy and the number of equivalent hops, which can add two or more decades, and an error of 0.1 eV is 0.75 decades at 400 °C.", "one pair's passages over the highest saddle": {"100 °C": {"r²SCAN": -14.8, "PBEsol": -14.8, "RPBE": -13.8, "optB86b-vdW": -13.4}, "400 °C": {"r²SCAN": -2.6, "PBEsol": -2.6, "RPBE": -2.0, "optB86b-vdW": -1.8}, "800 °C": {"r²SCAN": 3.1, "PBEsol": 3.1, "RPBE": 3.5, "optB86b-vdW": 3.6}}}, "the lowest form, in r²SCAN": {"form": "The guest is on a site of Ni, 0.23 Å from its centre. Empty site: Ni (2.5 Å from the guest).", "guest's nearest atoms' distances, Å": {"Si": [2.36, 2.42, 2.44, 2.46, 2.48, 2.52, 3.02], "Ni": [2.66, 2.74, 2.77]}, "guest's Bader charge, e": 0.15, "guest's Bader volume, Å³": 15.0, "guest's moment, μB": 0.0, "relaxation volume, Å³": 2.4, "atoms around the guest (x y z from it, Å)": "Si 1.86 0.06 1.46; Si -1.65 -1.70 0.46; Si 1.02 -1.58 -1.55; Si -1.64 1.78 0.41; Si 0.99 1.67 -1.55; Si -0.84 0.04 -2.38; Ni 0.12 1.78 1.98; Ni -2.60 0.05 -0.86; Ni 2.64 0.07 -0.85; Si -0.83 -0.12 2.91; Ni 0.03 -3.16 -0.24; Ni 0.04 3.29 -0.24"}, "the highest saddle, in r²SCAN": {"on a hop in which": "the guest moves 2.28 Å", "guest's nearest atoms' distances, Å": {"Si": [2.34, 2.34, 2.58, 2.58, 2.88, 2.88], "Ni": [2.79, 2.79]}, "guest's Bader charge, e": 0.28, "guest's Bader volume, Å³": 16.0, "guest's moment, μB": 0.0, "relaxation volume, Å³": 2.6, "atoms around the guest (x y z from it, Å)": "Si -1.98 -1.07 -0.63; Si 1.98 1.07 0.63; Si -0.93 0.86 2.24; Si 0.94 -0.87 -2.25; Ni 0.12 2.55 1.13; Ni -0.11 -2.55 -1.13; Si -1.52 2.41 -0.41; Si 1.53 -2.41 0.40; Ni -2.51 -0.83 1.63; Ni 2.51 0.83 -1.64; Ni -2.60 0.84 -1.68; Ni 2.61 -0.84 1.67; Si 0.91 -0.82 3.11; Si -0.89 0.82 -3.12; Si -0.89 -2.39 2.24; Si 0.90 2.39 -2.25"}, "path": {"about": "Energies here are r²SCAN's with the quicker settings, over form A, which is the lowest with the final ones. These hops can be repeated without end, and each round advances the guest by 1.67 Å along [0 1 0] on average.", "forms": {"A": {"energy, eV": 0.0, "form": "The guest is on a site of Ni, 0.23 Å from its centre. Empty site: Ni (2.5 Å from the guest)."}, "B": {"energy, eV": 1.45, "form": "The guest is on a site of Ni, 0.31 Å from its centre. Empty or shared sites: Ni (2.4 Å from the guest), Ni (2.5 Å from the guest), Si (3.2 Å from the guest). An atom of Si (2.7 Å from the guest) lies off the sites, 2.12 Å from an atom of Ni. An atom of Ni (2.9 Å from the guest) lies off the sites, 2.11 Å from an atom of Si."}}, "hops": [{"from": "A", "to": "B", "in which": "an atom of Ni moves 2.11 Å", "top, eV": 2.0}, {"from": "B", "to": "A", "in which": "an atom of Ni moves 2.11 Å", "top, eV": 2.0}, {"from": "A", "to": "A", "in which": "the guest moves 2.28 Å", "top, eV": 1.99}]}, "run_times": ["r²SCAN relaxation of the perfect supercell, in our DFT code (96 atoms): 26 s on 16 vCPUs (AMD EPYC).", "r²SCAN single points at the full cutoff, on the fine mesh with a search for lower electronic states, and on the coarse mesh, in our DFT code, 10 runs (95 to 96 atoms): 656 to 1,353 s each on 16 vCPUs (AMD EPYC, Intel Xeon).", "single points in PBEsol, RPBE, optB86b-vdW, in our DFT code, 4 runs (95 to 96 atoms): 66 to 798 s each on 8 vCPUs (AMD EPYC, Intel Xeon).", "relaxations of a reference crystal or molecule in each functional, in our DFT code, 8 runs (1 to 8 atoms): 6 to 66 s each on 8 vCPUs (AMD EPYC).", "a search for forms and paths with the learned potential PET-MAD-S 1.6, which only proposes structures (95 atoms): 1,733 s on 8 vCPUs (AMD EPYC).", "a stretch of the search for the lowest path, which is many r²SCAN relaxations and elastic bands, in our DFT code, 2 runs (95 atoms): 2,255 to 3,117 s each on 16 vCPUs (AMD EPYC).", "a search for single sites' forms with the learned potential PET-MAD-S 1.6, which only proposes structures, 2 runs (95 to 96 atoms): 83 to 270 s each on 4 vCPUs (AMD EPYC).", "r²SCAN relaxations of one site, in our DFT code, 2 runs (95 to 96 atoms): 79 to 95 s each on 8 vCPUs (AMD EPYC)."]}